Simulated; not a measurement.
{"series": "dissociative adsorption, as the crystal changes (reaction: GeH₃CH₃(g) → GeH₂CH₃* + H*; face: (001)-2×1; cover of the other sites: H; site: the two atoms of one dimer)", "what_changes": "the crystal", "about": "These values are gathered from the members' own records, and the series may have further members that aren't given here. A pair of members is compared in the methods that have both. The methods disagree on it if two put it in opposite orders, each by more than any stated margin, and it's otherwise too close to tell if one is within that margin. Signs are counted likewise. A percentage is null where the mean size is within the margin. Agreement between methods doesn't show that they're right.", "quantities": [{"quantity": "the barrier from the lowest earlier minimum on the surface to the saddle, in eV", "methods_and_checks": ["Plane-wave PAW DFT on slabs in the DFT code, with no zero-point terms. A learned potential proposed the structures, r²SCAN+rVV10 converged them, and any other method is a single point on those. This sort of step missed our check against measurements. Against 3 measured activation energies of hydrides' and HCl's sticking on Si(001) and Ge(001), with zero-point terms added and the lowest of our mechanisms for each, r²SCAN+rVV10 was off by 0.33 eV on average (98% of their mean size), and too low in each. On the same structures the error was 0.26 eV (77%) in HSE06-D3(BJ), 0.21 eV (62%) in rev-vdW-DF2, 0.19 eV (57%) in RPBE. An apparent activation energy of sticking is only a rough measure of the saddle's energy from the gas. RPBE has no dispersion term, so can put a state that dispersion binds, as it does a large adsorbed molecule, far too high. The methods' agreement is therefore also counted without it. A value “on a cluster” is a hybrid's on the slab, corrected to the named method on a cluster that is cut from it, and so isn't independent of that hybrid's."], "members": [{"member": "Ge, at the two atoms of one dimer (bare Ge and bare Ge)", "r²SCAN+rVV10": 0.6, "HSE06-D3(BJ)": 0.66, "rev-vdW-DF2": 0.68, "RPBE": 0.52, "ωB97M-V on a cluster": 0.81}, {"member": "Si, at the two atoms of one dimer (bare Si and bare Si)", "r²SCAN+rVV10": 0.29, "CCSD(T) on a cluster": 0.38, "HSE06-D3(BJ)": 0.28, "rev-vdW-DF2": 0.32, "RPBE": 0.34, "ωB97M-V on a cluster": 0.38}], "agreement": {"margin": 0.03, "all methods but RPBE and ωB97M-V on a cluster and CCSD(T) on a cluster": {"on_each_member's_sign": {"agree": 2, "disagree": 0}, "on_each_pair's_order": {"agree": 1, "disagree": 0}}, "all methods": {"on_each_member's_sign": {"agree": 2, "disagree": 0}, "on_each_pair's_order": {"agree": 1, "disagree": 0}}, "HSE06-D3(BJ) against r²SCAN+rVV10": {"on_each_member's_sign": {"agree": 2, "disagree": 0}, "on_each_pair's_order": {"agree": 1, "disagree": 0}, "mean_difference": 0.025, "mean_absolute_difference_as_percent_of_the_mean_size": 7.9, "mean_absolute_difference_in_changes_between_members_as_percent_of_their_mean_size": 22.6}, "rev-vdW-DF2 against r²SCAN+rVV10": {"on_each_member's_sign": {"agree": 2, "disagree": 0}, "on_each_pair's_order": {"agree": 1, "disagree": 0}, "mean_difference": 0.055, "mean_absolute_difference_as_percent_of_the_mean_size": 12.4, "mean_absolute_difference_in_changes_between_members_as_percent_of_their_mean_size": 16.1}, "RPBE against r²SCAN+rVV10": {"on_each_member's_sign": {"agree": 2, "disagree": 0}, "on_each_pair's_order": {"agree": 1, "disagree": 0}, "mean_difference": -0.015, "mean_absolute_difference_as_percent_of_the_mean_size": 14.6, "mean_absolute_difference_in_changes_between_members_as_percent_of_their_mean_size": 41.9}, "ωB97M-V on a cluster against r²SCAN+rVV10": {"on_each_member's_sign": {"agree": 2, "disagree": 0}, "on_each_pair's_order": {"agree": 1, "disagree": 0}, "mean_difference": 0.15, "mean_absolute_difference_as_percent_of_the_mean_size": 33.7, "mean_absolute_difference_in_changes_between_members_as_percent_of_their_mean_size": 38.7}}}, {"quantity": "the largest rise on the whole way from the reactants to the products, any desorption included, in eV", "methods_and_checks": ["Plane-wave PAW DFT on slabs in the DFT code, with no zero-point terms. A learned potential proposed the structures, r²SCAN+rVV10 converged them, and any other method is a single point on those. This sort of step missed our check against measurements. Against 3 measured activation energies of hydrides' and HCl's sticking on Si(001) and Ge(001), with zero-point terms added and the lowest of our mechanisms for each, r²SCAN+rVV10 was off by 0.33 eV on average (98% of their mean size), and too low in each. On the same structures the error was 0.26 eV (77%) in HSE06-D3(BJ), 0.21 eV (62%) in rev-vdW-DF2, 0.19 eV (57%) in RPBE. An apparent activation energy of sticking is only a rough measure of the saddle's energy from the gas. RPBE has no dispersion term, so can put a state that dispersion binds, as it does a large adsorbed molecule, far too high. The methods' agreement is therefore also counted without it. A value “on a cluster” is a hybrid's on the slab, corrected to the named method on a cluster that is cut from it, and so isn't independent of that hybrid's."], "members": [{"member": "Ge, at the two atoms of one dimer (bare Ge and bare Ge)", "r²SCAN+rVV10": 0.6, "HSE06-D3(BJ)": 0.66, "rev-vdW-DF2": 0.68, "RPBE": 0.68, "ωB97M-V on a cluster": 0.81}, {"member": "Si, at the two atoms of one dimer (bare Si and bare Si)", "r²SCAN+rVV10": 0.29, "CCSD(T) on a cluster": 0.38, "HSE06-D3(BJ)": 0.28, "rev-vdW-DF2": 0.32, "RPBE": 0.34, "ωB97M-V on a cluster": 0.38}], "agreement": {"margin": 0.03, "all methods but RPBE and ωB97M-V on a cluster and CCSD(T) on a cluster": {"on_each_member's_sign": {"agree": 2, "disagree": 0}, "on_each_pair's_order": {"agree": 1, "disagree": 0}}, "all methods": {"on_each_member's_sign": {"agree": 2, "disagree": 0}, "on_each_pair's_order": {"agree": 1, "disagree": 0}}, "HSE06-D3(BJ) against r²SCAN+rVV10": {"on_each_member's_sign": {"agree": 2, "disagree": 0}, "on_each_pair's_order": {"agree": 1, "disagree": 0}, "mean_difference": 0.025, "mean_absolute_difference_as_percent_of_the_mean_size": 7.9, "mean_absolute_difference_in_changes_between_members_as_percent_of_their_mean_size": 22.6}, "rev-vdW-DF2 against r²SCAN+rVV10": {"on_each_member's_sign": {"agree": 2, "disagree": 0}, "on_each_pair's_order": {"agree": 1, "disagree": 0}, "mean_difference": 0.055, "mean_absolute_difference_as_percent_of_the_mean_size": 12.4, "mean_absolute_difference_in_changes_between_members_as_percent_of_their_mean_size": 16.1}, "RPBE against r²SCAN+rVV10": {"on_each_member's_sign": {"agree": 2, "disagree": 0}, "on_each_pair's_order": {"agree": 1, "disagree": 0}, "mean_difference": 0.065, "mean_absolute_difference_as_percent_of_the_mean_size": 14.6, "mean_absolute_difference_in_changes_between_members_as_percent_of_their_mean_size": 9.7}, "ωB97M-V on a cluster against r²SCAN+rVV10": {"on_each_member's_sign": {"agree": 2, "disagree": 0}, "on_each_pair's_order": {"agree": 1, "disagree": 0}, "mean_difference": 0.15, "mean_absolute_difference_as_percent_of_the_mean_size": 33.7, "mean_absolute_difference_in_changes_between_members_as_percent_of_their_mean_size": 38.7}}}, {"quantity": "the saddle's energy from the gas, in eV", "methods_and_checks": ["Plane-wave PAW DFT on slabs in the DFT code, with no zero-point terms. A learned potential proposed the structures, r²SCAN+rVV10 converged them, and any other method is a single point on those. This sort of step missed our check against measurements. Against 3 measured activation energies of hydrides' and HCl's sticking on Si(001) and Ge(001), with zero-point terms added and the lowest of our mechanisms for each, r²SCAN+rVV10 was off by 0.33 eV on average (98% of their mean size), and too low in each. On the same structures the error was 0.26 eV (77%) in HSE06-D3(BJ), 0.21 eV (62%) in rev-vdW-DF2, 0.19 eV (57%) in RPBE. An apparent activation energy of sticking is only a rough measure of the saddle's energy from the gas. RPBE has no dispersion term, so can put a state that dispersion binds, as it does a large adsorbed molecule, far too high. The methods' agreement is therefore also counted without it. A value “on a cluster” is a hybrid's on the slab, corrected to the named method on a cluster that is cut from it, and so isn't independent of that hybrid's."], "members": [{"member": "Ge, at the two atoms of one dimer (bare Ge and bare Ge)", "r²SCAN+rVV10": 0.06, "HSE06-D3(BJ)": 0.01, "rev-vdW-DF2": 0.21, "RPBE": 0.68, "ωB97M-V on a cluster": 0.2}, {"member": "Si, at the two atoms of one dimer (bare Si and bare Si)", "r²SCAN+rVV10": -0.22, "CCSD(T) on a cluster": -0.07, "HSE06-D3(BJ)": -0.35, "rev-vdW-DF2": -0.16, "RPBE": 0.31, "ωB97M-V on a cluster": -0.18}], "agreement": {"margin": 0.03, "all methods but RPBE and ωB97M-V on a cluster and CCSD(T) on a cluster": {"on_each_member's_sign": {"agree": 1, "disagree": 0, "too_close_to_tell": 1}, "on_each_pair's_order": {"agree": 1, "disagree": 0}}, "all methods": {"on_each_member's_sign": {"agree": 0, "disagree": 1, "too_close_to_tell": 1}, "on_each_pair's_order": {"agree": 1, "disagree": 0}}, "HSE06-D3(BJ) against r²SCAN+rVV10": {"on_each_member's_sign": {"agree": 1, "disagree": 0, "too_close_to_tell": 1}, "on_each_pair's_order": {"agree": 1, "disagree": 0}, "mean_difference": -0.09, "mean_absolute_difference_as_percent_of_the_mean_size": 64.3, "mean_absolute_difference_in_changes_between_members_as_percent_of_their_mean_size": 28.6}, "rev-vdW-DF2 against r²SCAN+rVV10": {"on_each_member's_sign": {"agree": 2, "disagree": 0}, "on_each_pair's_order": {"agree": 1, "disagree": 0}, "mean_difference": 0.105, "mean_absolute_difference_as_percent_of_the_mean_size": 75.0, "mean_absolute_difference_in_changes_between_members_as_percent_of_their_mean_size": 32.1}, "RPBE against r²SCAN+rVV10": {"on_each_member's_sign": {"agree": 1, "disagree": 1}, "on_each_pair's_order": {"agree": 1, "disagree": 0}, "mean_difference": 0.575, "mean_absolute_difference_as_percent_of_the_mean_size": 410.7, "mean_absolute_difference_in_changes_between_members_as_percent_of_their_mean_size": 32.1}, "ωB97M-V on a cluster against r²SCAN+rVV10": {"on_each_member's_sign": {"agree": 2, "disagree": 0}, "on_each_pair's_order": {"agree": 1, "disagree": 0}, "mean_difference": 0.09, "mean_absolute_difference_as_percent_of_the_mean_size": 64.3, "mean_absolute_difference_in_changes_between_members_as_percent_of_their_mean_size": 35.7}}}, {"quantity": "the adsorption energy, in eV", "methods_and_checks": ["Plane-wave PAW DFT on slabs in the DFT code, with no zero-point terms. A learned potential proposed the structures, r²SCAN+rVV10 converged them, and any other method is a single point on those. This sort of step missed our check against measurements. Against 3 measured activation energies of hydrides' and HCl's sticking on Si(001) and Ge(001), with zero-point terms added and the lowest of our mechanisms for each, r²SCAN+rVV10 was off by 0.33 eV on average (98% of their mean size), and too low in each. On the same structures the error was 0.26 eV (77%) in HSE06-D3(BJ), 0.21 eV (62%) in rev-vdW-DF2, 0.19 eV (57%) in RPBE. An apparent activation energy of sticking is only a rough measure of the saddle's energy from the gas. RPBE has no dispersion term, so can put a state that dispersion binds, as it does a large adsorbed molecule, far too high. The methods' agreement is therefore also counted without it. A value “on a cluster” is a hybrid's on the slab, corrected to the named method on a cluster that is cut from it, and so isn't independent of that hybrid's."], "members": [{"member": "Ge, at the two atoms of one dimer (bare Ge and bare Ge)", "r²SCAN+rVV10": -0.53, "HSE06-D3(BJ)": -0.65, "rev-vdW-DF2": -0.47, "RPBE": 0.16, "ωB97M-V on a cluster": -0.6}, {"member": "Si, at the two atoms of one dimer (bare Si and bare Si)", "r²SCAN+rVV10": -0.51, "CCSD(T) on a cluster": -0.45, "HSE06-D3(BJ)": -0.63, "rev-vdW-DF2": -0.48, "RPBE": -0.03, "ωB97M-V on a cluster": -0.56}], "agreement": {"margin": 0.03, "all methods but RPBE and ωB97M-V on a cluster and CCSD(T) on a cluster": {"on_each_member's_sign": {"agree": 2, "disagree": 0}, "on_each_pair's_order": {"agree": 0, "disagree": 0, "too_close_to_tell": 1}}, "all methods": {"on_each_member's_sign": {"agree": 0, "disagree": 1, "too_close_to_tell": 1}, "on_each_pair's_order": {"agree": 0, "disagree": 1}}, "HSE06-D3(BJ) against r²SCAN+rVV10": {"on_each_member's_sign": {"agree": 2, "disagree": 0}, "on_each_pair's_order": {"agree": 0, "disagree": 0, "too_close_to_tell": 1}, "mean_difference": -0.12, "mean_absolute_difference_as_percent_of_the_mean_size": 23.1, "mean_absolute_difference_in_changes_between_members_as_percent_of_their_mean_size": null}, "rev-vdW-DF2 against r²SCAN+rVV10": {"on_each_member's_sign": {"agree": 2, "disagree": 0}, "on_each_pair's_order": {"agree": 0, "disagree": 0, "too_close_to_tell": 1}, "mean_difference": 0.045, "mean_absolute_difference_as_percent_of_the_mean_size": 8.7, "mean_absolute_difference_in_changes_between_members_as_percent_of_their_mean_size": null}, "RPBE against r²SCAN+rVV10": {"on_each_member's_sign": {"agree": 0, "disagree": 1, "too_close_to_tell": 1}, "on_each_pair's_order": {"agree": 0, "disagree": 0, "too_close_to_tell": 1}, "mean_difference": 0.585, "mean_absolute_difference_as_percent_of_the_mean_size": 112.5, "mean_absolute_difference_in_changes_between_members_as_percent_of_their_mean_size": null}, "ωB97M-V on a cluster against r²SCAN+rVV10": {"on_each_member's_sign": {"agree": 2, "disagree": 0}, "on_each_pair's_order": {"agree": 0, "disagree": 0, "too_close_to_tell": 1}, "mean_difference": -0.06, "mean_absolute_difference_as_percent_of_the_mean_size": 11.5, "mean_absolute_difference_in_changes_between_members_as_percent_of_their_mean_size": null}}}, {"quantity": "the reaction energy, in eV", "methods_and_checks": ["Plane-wave PAW DFT on slabs in the DFT code, with no zero-point terms. A learned potential proposed the structures, r²SCAN+rVV10 converged them, and any other method is a single point on those. This sort of step missed our check against measurements. Against 3 measured activation energies of hydrides' and HCl's sticking on Si(001) and Ge(001), with zero-point terms added and the lowest of our mechanisms for each, r²SCAN+rVV10 was off by 0.33 eV on average (98% of their mean size), and too low in each. On the same structures the error was 0.26 eV (77%) in HSE06-D3(BJ), 0.21 eV (62%) in rev-vdW-DF2, 0.19 eV (57%) in RPBE. An apparent activation energy of sticking is only a rough measure of the saddle's energy from the gas. RPBE has no dispersion term, so can put a state that dispersion binds, as it does a large adsorbed molecule, far too high. The methods' agreement is therefore also counted without it. A value “on a cluster” is a hybrid's on the slab, corrected to the named method on a cluster that is cut from it, and so isn't independent of that hybrid's."], "members": [{"member": "Ge, at the two atoms of one dimer (bare Ge and bare Ge)", "r²SCAN+rVV10": -1.89, "HSE06-D3(BJ)": -2.0, "rev-vdW-DF2": -1.5, "RPBE": -1.06, "ωB97M-V on a cluster": -1.99}, {"member": "Si, at the two atoms of one dimer (bare Si and bare Si)", "r²SCAN+rVV10": -2.57, "CCSD(T) on a cluster": -2.59, "HSE06-D3(BJ)": -2.67, "rev-vdW-DF2": -2.36, "RPBE": -1.84, "ωB97M-V on a cluster": -2.65}], "agreement": {"margin": 0.03, "all methods but RPBE and ωB97M-V on a cluster and CCSD(T) on a cluster": {"on_each_member's_sign": {"agree": 2, "disagree": 0}, "on_each_pair's_order": {"agree": 1, "disagree": 0}}, "all methods": {"on_each_member's_sign": {"agree": 2, "disagree": 0}, "on_each_pair's_order": {"agree": 1, "disagree": 0}}, "HSE06-D3(BJ) against r²SCAN+rVV10": {"on_each_member's_sign": {"agree": 2, "disagree": 0}, "on_each_pair's_order": {"agree": 1, "disagree": 0}, "mean_difference": -0.105, "mean_absolute_difference_as_percent_of_the_mean_size": 4.7, "mean_absolute_difference_in_changes_between_members_as_percent_of_their_mean_size": 1.5}, "rev-vdW-DF2 against r²SCAN+rVV10": {"on_each_member's_sign": {"agree": 2, "disagree": 0}, "on_each_pair's_order": {"agree": 1, "disagree": 0}, "mean_difference": 0.3, "mean_absolute_difference_as_percent_of_the_mean_size": 13.5, "mean_absolute_difference_in_changes_between_members_as_percent_of_their_mean_size": 26.5}, "RPBE against r²SCAN+rVV10": {"on_each_member's_sign": {"agree": 2, "disagree": 0}, "on_each_pair's_order": {"agree": 1, "disagree": 0}, "mean_difference": 0.78, "mean_absolute_difference_as_percent_of_the_mean_size": 35.0, "mean_absolute_difference_in_changes_between_members_as_percent_of_their_mean_size": 14.7}, "ωB97M-V on a cluster against r²SCAN+rVV10": {"on_each_member's_sign": {"agree": 2, "disagree": 0}, "on_each_pair's_order": {"agree": 1, "disagree": 0}, "mean_difference": -0.09, "mean_absolute_difference_as_percent_of_the_mean_size": 4.0, "mean_absolute_difference_in_changes_between_members_as_percent_of_their_mean_size": 2.9}}}]}